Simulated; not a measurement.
{"formula": "CsCrP2O2Se5", "space_group": "P1", "property": "relaxed structure and formation energy", "method": {"name": "r²SCAN+rVV10", "program": "dft"}, "notes": ["DFT took every step of the relaxation. No distortion of lower symmetry was looked for, except any that an order of spins or orbitals brings, so the crystal may be unstable against one.", "The hull is built from a list of measured and predicted phases of these elements, in the same method. Most of those were relaxed by a learned potential and then loosely by DFT, which in a few left the potential's cell as it was.", "In our tests the cohesive energies of 22 transition metals missed by 0.4 eV per atom on average, and a compound carries its elements' errors in proportion.", "A label such as P1 counts that element's sites, in the structure's order.", "Our list of phases has no other structure of this formula, so none was compared.", "Its gap is called direct or indirect in the zone of the magnetic cell, which is twice as large as the crystal's primitive cell and folds its bands.", "Without a U, the gap in r²SCAN+rVV10 of a compound with moments on an open d shell can be several times too narrow.", "r²SCAN+rVV10 can choose the wrong magnetic order, or give one to a crystal that really has none."], "caution": "Some of these results are doubtful; see the notes after them.", "structure": {"cell": {"a": 5.801, "b": 6.361, "c": 8.053, "alpha": 82.52, "beta": 76.91, "gamma": 70.28}, "sites": [["Cs", "1a", 0, 0, 0], ["Cr", "1a", 0.6732, 0.1942, 0.5546], ["P", "1a", 0.3878, 0.0876, 0.2719], ["P", "1a", 0.8583, 0.5282, 0.6638], ["O", "1a", 0.5852, 0.1206, 0.3594], ["O", "1a", 0.7441, 0.3415, 0.7416], ["Se", "1a", 0.1168, 0.9574, 0.4656], ["Se", "1a", 0.1357, 0.4365, 0.1929], ["Se", "1a", 0.2361, 0.4532, 0.7059], ["Se", "1a", 0.6215, 0.8562, 0.7624], ["Se", "1a", 0.7605, 0.5484, 0.3956]], "relaxed_in": "r²SCAN+rVV10", "before_relaxation": {"source": "a calculated one from the Open Quantum Materials Database", "space_group": "C2", "cell": {"a": 9.939, "b": 9.931, "c": 6.641, "beta": 119.76}, "sites": [["Cs", "2a", 0, 0, 0], ["Cr", "2b", 0, 0.3179, 0.5], ["P", "4c", 0.2268, 0.4149, 0.288], ["O", "4c", 0.1899, 0.3346, 0.4557], ["Se", "2b", 0, 0.9939, 0.5], ["Se", "4c", 0.0633, 0.604, 0.1987], ["Se", "4c", 0.2, 0.3009, 0.9831]]}}, "values": {"formation_energy_eV_per_atom": -0.917, "energy_above_hull_meV_per_atom": 196, "cohesive_energy_eV_per_atom": 3.72, "band_gap_eV": 1.24, "gap_is_direct": false, "least_direct_gap_eV": 1.26, "density_g_per_cm3": 4.11, "volume_Å3_per_atom": 24.73, "magnetic_order": "antiferromagnetic", "kind_of_order_is_decided_in_this_method": false, "net_moment_μB_per_formula_unit": 0.0, "dimensions_of_bonding": 3, "is_polar": true, "nearest_neighbours_Å": {"P–O": 1.55, "Cr–O": 1.91, "P–Se": 2.18, "Cs–O": 3.05}, "neighbours": {"Cs": "2 O at 3.05 and 3.31 Å, 9 Se at 3.55 to 4.32 Å and 3 P (1 at 3.63, 1 at 3.68 and 1 at 4.01 Å) [1 more P at 4.67 Å]", "Cr": "2 O at 1.91 and 2.05 Å (168° apart) and 4 Se at 2.50 to 2.63 Å [CrO₂Se₄ octahedron, angles 74 to 101°]", "P1": "1 O at 1.56 Å, 2 Se at 2.24 and 2.31 Å and 2 Cs at 3.63 and 3.68 Å", "P2": "1 O at 1.55 Å and 3 Se (1 at 2.18, 1 at 2.21 and 1 at 2.33 Å)", "O1 and O2": "1 P at 1.55 to 1.56 Å, 1 Cr at 1.91 to 2.05 Å (P–O–Cr 111 to 150°) and 1 Cs at 3.05 to 3.31 Å", "Se1": "1 P at 2.24 Å and 1 Cr at 2.50 Å (P–Se–Cr 121°)", "Se2": "1 P at 2.31 Å, 1 Se at 2.36 Å (P–Se–Se 111°) and 2 Cs at 3.62 and 3.73 Å", "Se3": "1 P at 2.18 Å, 1 Cr at 2.63 Å (P–Se–Cr 133°) and 2 Cs at 3.90 and 4.13 Å", "Se4": "1 P at 2.21 Å, 1 Cr at 2.60 Å (P–Se–Cr 114°) and 2 Cs at 3.55 and 3.61 Å", "Se5": "1 P at 2.33 Å, 1 Se at 2.36 Å and 1 Cr at 2.59 Å"}, "lowest_mixture_of_other_formulas": [{"formula": "CsCrP2Se7", "space_group": "C2", "share_of_atoms": 0.714, "formation_energy_eV_per_atom": -0.546, "structure_is_from": "OQMD"}, {"formula": "CsCrP2O7", "space_group": "P2_1/c", "share_of_atoms": 0.286, "formation_energy_eV_per_atom": -2.529, "structure_is_from": "the Materials Project"}], "energy_above_that_mixture_meV_per_atom": 196}, "notes_on_the_results": {"notes": ["The crystal's relaxation began in space group C2 with 11 atoms in the primitive cell, and didn't keep that symmetry.", "Through its 2 O and 4 Se, Cr shares an edge with 1 P, and corners with 4 P. Through its 1 O and 2 Se, P1 shares corners with 2 Cr. Through its 1 O and 3 Se, P2 shares an edge with 1 Cr, and corners with 2 Cr. That count leaves out Cs.", "Started from a learned potential's guess instead, DFT relaxes the crystal into another form, which isn't clearly lower.", "The formation energy is relative to bcc Cs, antiferromagnetic bcc Cr, black P (measured enthalpies usually start from red P or else from white P, which lies higher), O₂ molecules and trigonal Se.", "The magnetic order is undecided, since the orders that were compared may have ended in different structures or states.", "Against the structure on which the magnetic orders were first compared, the lowest one's relaxation strains the crystal by up to 15.5% and shifts atoms by up to 1.10 Å.", "Relaxed from the crystal's structure, a start with parallel spins ends as low or lower, so the magnetic order is in doubt."], "on_the_method": {"known_error": "On compounds with a large volume per atom in our tests, it missed measured formation enthalpies by 0.06 eV per atom and volumes by 1.7% on average. Its competing phases and elements may have used any of our builds. Put on one zero, their energies agreed within 0.13 meV per atom in nine of ten, but about one magnetic run in fifty ended in another state."}}, "run_times": {"relaxation_and_ground_state": ["The learned potential PET-OMat, first guess at the structure, which DFT may not use (11 atoms): 10 s on 4 vCPUs (AMD EPYC).", "r²SCAN+rVV10 single point, 2 runs (11 atoms, 36 k-points, spin-polarised): 26 to 61 s each on 4 vCPUs (Intel Xeon).", "r²SCAN+rVV10 single point, 42 runs (spin-polarised): from 9 s (11 atoms, 168 k-points, light settings) to 2.8 min (22 atoms, 162 k-points) on 16 vCPUs, summing to 26 min.", "r²SCAN+rVV10 relaxation, 10 runs (spin-polarised): from 15 s (22 atoms, 40 k-points, 2 steps) to 2.6 min (22 atoms, 72 k-points, 14 steps) on 16 vCPUs, summing to 9.2 min.", "r²SCAN+rVV10 single point with band energies, 3 runs (22 atoms, 84 k-points, spin-polarised): from 29 s (bands at 22 k-points) to 87 s (bands at 15 k-points) on 16 vCPUs, summing to 2.8 min.", "Together these used 10 vCPU-hours."]}}